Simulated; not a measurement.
{"series": "Ions by the loss of F from GeHFClₙ, in the gas", "what_changes": "the number of Cl ligands, n", "about": "These values are gathered from the members' own records, and the series may have further members that aren't given here. A pair of members is compared in the methods that have both. The methods disagree on it if two put it in opposite orders, each by more than any stated margin, and it's otherwise too close to tell if one is within that margin. Signs are counted likewise. A percentage is null where the mean size is within the margin. Agreement between methods doesn't show that they're right.", "quantities": [{"quantity": "the threshold at 0 K of dissociative attachment, with the electron on what is lost, in eV", "methods_and_checks": ["A threshold is the least energy that an electron has to bring for the parts at rest, with no barrier or resonance calculated, and a negative one means that the step gives out energy. Single points in PySCF, in a triple-zeta basis with diffuse functions (quadruple zeta for CCSD(T)), on ωB97X-D3(BJ) structures, with a shared spin–orbit shift and, unless the value is vertical, zero-point energy. A member may never have been made. Each ion has the lowest form that any start reached. Other isomers weren't searched for, and may lie lower. Thresholds of attachment aren't checked against measurements."], "members": [{"member": "e⁻ + GeHF → GeH + F⁻", "ωB97M-V": 1.94, "PBE0-D3(BJ)": 1.93, "r²SCAN-D4": 1.99, "B2GP-PLYP-D3(BJ)": 1.91, "CCSD(T)": 1.94}, {"member": "e⁻ + GeHFCl → GeHCl + F⁻", "ωB97M-V": 0.42, "PBE0-D3(BJ)": 0.58, "r²SCAN-D4": 0.73, "B2GP-PLYP-D3(BJ)": 0.47, "CCSD(T)": 0.46}, {"member": "e⁻ + GeHFCl2 → GeHCl2 + F⁻", "ωB97M-V": 1.91, "PBE0-D3(BJ)": 1.88, "r²SCAN-D4": 1.9, "B2GP-PLYP-D3(BJ)": 1.92, "CCSD(T)": 2.03}], "agreement": {"margin": 0.05, "all methods": {"on_each_member's_sign": {"agree": 3, "disagree": 0}, "on_each_pair's_order": {"agree": 2, "disagree": 1}}, "PBE0-D3(BJ) against ωB97M-V": {"on_each_member's_sign": {"agree": 3, "disagree": 0}, "on_each_pair's_order": {"agree": 2, "disagree": 0, "too_close_to_tell": 1}, "mean_difference": 0.04, "mean_absolute_difference_as_percent_of_the_mean_size": 4.7, "mean_absolute_difference_in_changes_between_members_as_percent_of_their_mean_size": 12.5}, "r²SCAN-D4 against ωB97M-V": {"on_each_member's_sign": {"agree": 3, "disagree": 0}, "on_each_pair's_order": {"agree": 2, "disagree": 0, "too_close_to_tell": 1}, "mean_difference": 0.117, "mean_absolute_difference_as_percent_of_the_mean_size": 8.7, "mean_absolute_difference_in_changes_between_members_as_percent_of_their_mean_size": 21.1}, "B2GP-PLYP-D3(BJ) against ωB97M-V": {"on_each_member's_sign": {"agree": 3, "disagree": 0}, "on_each_pair's_order": {"agree": 2, "disagree": 0, "too_close_to_tell": 1}, "mean_difference": 0.01, "mean_absolute_difference_as_percent_of_the_mean_size": 2.1, "mean_absolute_difference_in_changes_between_members_as_percent_of_their_mean_size": 5.3}, "CCSD(T) against ωB97M-V": {"on_each_member's_sign": {"agree": 3, "disagree": 0}, "on_each_pair's_order": {"agree": 2, "disagree": 0, "too_close_to_tell": 1}, "mean_difference": 0.0533, "mean_absolute_difference_as_percent_of_the_mean_size": 3.7, "mean_absolute_difference_in_changes_between_members_as_percent_of_their_mean_size": 7.9}}}, {"quantity": "the threshold at 0 K of dissociative ionisation, in eV", "methods_and_checks": ["A threshold is the least energy that an electron has to bring for the parts at rest, with no barrier or resonance calculated, and a negative one means that the step gives out energy. Single points in PySCF, in a triple-zeta basis with diffuse functions (quadruple zeta for CCSD(T)), on ωB97X-D3(BJ) structures, with a shared spin–orbit shift and, unless the value is vertical, zero-point energy. A member may never have been made. Each ion has the lowest form that any start reached. Other isomers weren't searched for, and may lie lower. The check that follows covers only the members that are marked as within it. On 16 measured thresholds of dissociative ionisation (of halomethanes, three hydrides and three carbonyls), ωB97M-V is off by a mean of 0.25 eV (2.1%), which passes the limit of 3% that was set beforehand, as do its trends."], "members": [{"member": "e⁻ + GeHF → GeH⁺ + F + 2 e⁻", "ωB97M-V": 12.96, "PBE0-D3(BJ)": 12.99, "r²SCAN-D4": 13.27, "B2GP-PLYP-D3(BJ)": 13.0, "CCSD(T)": 13.05}, {"member": "e⁻ + GeHFCl → GeHCl⁺ + F + 2 e⁻", "ωB97M-V": 13.12, "PBE0-D3(BJ)": 13.08, "r²SCAN-D4": 13.26, "B2GP-PLYP-D3(BJ)": 13.14, "CCSD(T)": 13.24}, {"member": "e⁻ + GeHFCl2 → GeHCl2⁺ + F + 2 e⁻", "ωB97M-V": 13.41, "PBE0-D3(BJ)": 13.31, "r²SCAN-D4": 13.47, "B2GP-PLYP-D3(BJ)": 13.42, "CCSD(T)": 13.52}], "agreement": {"margin": 0.05, "all methods": {"on_each_member's_sign": {"agree": 3, "disagree": 0}, "on_each_pair's_order": {"agree": 2, "disagree": 0, "too_close_to_tell": 1}}, "PBE0-D3(BJ) against ωB97M-V": {"on_each_member's_sign": {"agree": 3, "disagree": 0}, "on_each_pair's_order": {"agree": 3, "disagree": 0}, "mean_difference": -0.0367, "mean_absolute_difference_as_percent_of_the_mean_size": 0.4, "mean_absolute_difference_in_changes_between_members_as_percent_of_their_mean_size": 28.9}, "r²SCAN-D4 against ωB97M-V": {"on_each_member's_sign": {"agree": 3, "disagree": 0}, "on_each_pair's_order": {"agree": 2, "disagree": 0, "too_close_to_tell": 1}, "mean_difference": 0.17, "mean_absolute_difference_as_percent_of_the_mean_size": 1.3, "mean_absolute_difference_in_changes_between_members_as_percent_of_their_mean_size": 55.6}, "B2GP-PLYP-D3(BJ) against ωB97M-V": {"on_each_member's_sign": {"agree": 3, "disagree": 0}, "on_each_pair's_order": {"agree": 3, "disagree": 0}, "mean_difference": 0.0233, "mean_absolute_difference_as_percent_of_the_mean_size": 0.2, "mean_absolute_difference_in_changes_between_members_as_percent_of_their_mean_size": 6.7}, "CCSD(T) against ωB97M-V": {"on_each_member's_sign": {"agree": 3, "disagree": 0}, "on_each_pair's_order": {"agree": 3, "disagree": 0}, "mean_difference": 0.107, "mean_absolute_difference_as_percent_of_the_mean_size": 0.8, "mean_absolute_difference_in_changes_between_members_as_percent_of_their_mean_size": 6.7}}}, {"quantity": "the threshold at 0 K of dissociative attachment, with the electron on what remains, in eV", "methods_and_checks": ["A threshold is the least energy that an electron has to bring for the parts at rest, with no barrier or resonance calculated, and a negative one means that the step gives out energy. Single points in PySCF, in a triple-zeta basis with diffuse functions (quadruple zeta for CCSD(T)), on ωB97X-D3(BJ) structures, with a shared spin–orbit shift and, unless the value is vertical, zero-point energy. A member may never have been made. Each ion has the lowest form that any start reached. Other isomers weren't searched for, and may lie lower. Thresholds of attachment aren't checked against measurements."], "members": [{"member": "e⁻ + GeHF → GeH⁻ + F", "ωB97M-V": 4.22, "PBE0-D3(BJ)": 3.93, "r²SCAN-D4": 3.93, "B2GP-PLYP-D3(BJ)": 4.19, "CCSD(T)": 4.12}, {"member": "e⁻ + GeHFCl → GeHCl⁻ + F", "ωB97M-V": 2.51, "PBE0-D3(BJ)": 2.46, "r²SCAN-D4": 2.59, "B2GP-PLYP-D3(BJ)": 2.57, "CCSD(T)": 2.53}, {"member": "e⁻ + GeHFCl2 → GeHCl2⁻ + F", "ωB97M-V": 2.2, "PBE0-D3(BJ)": 2.17, "r²SCAN-D4": 2.28, "B2GP-PLYP-D3(BJ)": 2.3, "CCSD(T)": 2.35}], "agreement": {"margin": 0.05, "all methods": {"on_each_member's_sign": {"agree": 3, "disagree": 0}, "on_each_pair's_order": {"agree": 3, "disagree": 0}}, "PBE0-D3(BJ) against ωB97M-V": {"on_each_member's_sign": {"agree": 3, "disagree": 0}, "on_each_pair's_order": {"agree": 3, "disagree": 0}, "mean_difference": -0.123, "mean_absolute_difference_as_percent_of_the_mean_size": 4.1, "mean_absolute_difference_in_changes_between_members_as_percent_of_their_mean_size": 12.9}, "r²SCAN-D4 against ωB97M-V": {"on_each_member's_sign": {"agree": 3, "disagree": 0}, "on_each_pair's_order": {"agree": 3, "disagree": 0}, "mean_difference": -0.0433, "mean_absolute_difference_as_percent_of_the_mean_size": 5.0, "mean_absolute_difference_in_changes_between_members_as_percent_of_their_mean_size": 18.3}, "B2GP-PLYP-D3(BJ) against ωB97M-V": {"on_each_member's_sign": {"agree": 3, "disagree": 0}, "on_each_pair's_order": {"agree": 3, "disagree": 0}, "mean_difference": 0.0433, "mean_absolute_difference_as_percent_of_the_mean_size": 2.1, "mean_absolute_difference_in_changes_between_members_as_percent_of_their_mean_size": 6.4}, "CCSD(T) against ωB97M-V": {"on_each_member's_sign": {"agree": 3, "disagree": 0}, "on_each_pair's_order": {"agree": 3, "disagree": 0}, "mean_difference": 0.0233, "mean_absolute_difference_as_percent_of_the_mean_size": 3.0, "mean_absolute_difference_in_changes_between_members_as_percent_of_their_mean_size": 12.4}}}]}